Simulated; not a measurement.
{"formula": "CeSI", "space_group": "Pbca", "property": "refractive index and optical absorption", "method": {"name": "r²SCAN+rVV10 by independent particles, moved to HSE06's gap, without excitons, local fields, phonons or spin–orbit coupling", "program": "dft", "known_error": "We have no test on magnets, and in our tests on 54 other crystals with direct gaps over 1.2 eV, it missed the refractive index measured below the gap by 3% on average."}, "notes": ["Spin–orbit coupling, which is left out, splits a partly filled f shell, and may change the gap and this spectrum markedly.", "The onsets share the error of HSE06's gap. We have no test on such magnets, and in our tests on 44 magnetic insulators of 3d metals HSE06 missed the measured gap by 0.7 eV on average.", "The remaining notes are on the crystal's structure and ground state.", "A real form can lie above another if it is made at high pressure or temperature. DFT can also misrank two forms, as r²SCAN puts rutile above anatase, and hcp Co above bcc.", "r²SCAN leaves the 4f electron of trivalent Ce at the Fermi level, which can make an insulator a metal. A partly filled 4f shell has several states in r²SCAN, and a calculation can end in one that is up to 0.1 eV per atom above the lowest.", "r²SCAN+rVV10 can choose the wrong magnetic order, or give one to a crystal that really has none."], "caution": "Some of these results are doubtful; see the notes after them.", "structure": {"cell": {"a": 7.041, "b": 14.353, "c": 7.34}, "sites": [["Ce", "8c", 0.2425, 0.0839, 0.0289], ["S", "8c", -0.0004, 0.5242, 0.7576], ["I", "8c", 0.1835, 0.6989, 0.4072]], "relaxed_in": "r²SCAN+rVV10", "starting_structure": "a measured one from the Crystallography Open Database"}, "values": {"refractive_index_at_long_wavelengths": 2.25, "electronic_permittivity": 5.05, "refractive_index_at_589_nm": 2.34, "refractive_index_at_589_nm_by_polarisation": {"along a": 2.35, "along b": 2.29, "along c": 2.37}, "birefringence_at_long_wavelengths": 0.066, "birefringence_at_589_nm": 0.079, "abbe_number": 16, "onset_of_direct_absorption_at_1_per_μm_eV": 2.8, "onset_above_band_gap_eV": 0.02, "onset_of_direct_absorption_at_10_per_μm_eV": 4.46, "direct_absorption_at_589_nm_per_μm": 0, "efficiency_of_an_ideal_solar_cell_0.5_μm_thick_by_direct_absorption_percent": 6.1}, "ground_state": {"method": "r²SCAN+rVV10", "program": "dft", "energy_above_hull_meV_per_atom": 6, "magnetic_order": "ferromagnetic", "kind_of_order_is_decided_in_this_method": false}, "notes_on_the_results": {"notes": ["Every transition is moved up by 1.91 eV, which makes the least direct gap 2.78 eV, as in HSE06. That is also its band gap.", "The transition across r²SCAN+rVV10's least direct gap, at Γ, is weak: its Kane energy 2|p|²/m is 0.02 eV, as a mean over polarisations (0.02 along a, 0.01 along b and 0.02 along c). Several states lie at each end, and the Kane energy is summed over those at one end. The first transition at that point whose mean Kane energy is 1 eV or more lies 1.76 eV higher.", "The polarisations' onsets lie close together: their spread, from where one reaches 1 per μm to where all do, is 0.03 eV.", "Up to 10 eV, the mean ε₂, smoothed by 0.1 eV, has peaks of 0.64 at 2.9 eV, 4.9 at 5.6 eV and 8.0 at 7.4 eV.", "Sunlight (AM1.5G) offers 3.3 mA/cm² above the band gap of 2.78 eV, of which a film 500 nm thick on a mirror, with no reflection at its front, absorbs 2.7. With only the radiative loss of a perfect absorber with that gap, a film's efficiency would be 6.1%. That is as uncertain as the absorption near the edge.", "The shift exceeds the gap that it corrects, so the strength of the absorption near the edge is uncertain. Where that absorption is strong, the index is uncertain too, even at long wavelengths. In a magnet one shift for all transitions is crude, and those within an ion's own shell, which colour many such crystals, are missing. If p, d or f levels of I form a band edge, spin–orbit coupling mixes them, which can brighten a weak or forbidden transition, though not one that parity forbids. r²SCAN+rVV10 misplaces the f levels of Ce, so the transitions from or to them are unreliable.", "The remaining notes are on the crystal's structure and ground state.", "The crystal lies 6 meV per atom above another structure of this formula, one built by analogy with a form of SmSI, in space group R-3m.", "The magnetic order is undecided, since the lowest states are too close to rank with confidence.", "Beside the open 4f shell of trivalent Ce, the gap in r²SCAN+rVV10 usually opens at the 4f levels, and one of this size was typically a third of HSE06's in our tests."]}, "run_times": {"this_property": ["HSE06 single point with band energies (24 atoms, 8 k-points, bands at 5 k-points, spin-polarised): 83 min on 32 vCPUs (AMD EPYC).", "r²SCAN+rVV10 single point with independent-particle optics, with its SCF unconverged, 4 runs (24 atoms, 60 k-points, spin-polarised): from 6.3 min (225 empty bands) to 13 min (1 k-point for the optics, 135 empty bands) on 16 vCPUs (AMD EPYC), summing to 40 min.", "r²SCAN+rVV10 single point with independent-particle optics, 2 runs (24 atoms, 60 k-points, spin-polarised): 14 min (1 k-point for the optics, 135 empty bands) and 48 min (225 empty bands, k·p interpolation between the k-points) on 32 vCPUs.", "Together these used 88 vCPU-hours."]}}